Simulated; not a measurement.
{"formula": "Tl2Zr3OF12", "space_group": "R-3m", "property": "elastic stiffness", "method": {"name": "r²SCAN, from the stresses under strains of about 1% with the atoms relaxed, at 0 K", "program": "dft", "known_error": "In our tests of r²SCAN on semiconductors and insulators without moments, the bulk modulus was typically 6% from the measured one (167 crystals), and the shear modulus 4%, mostly too high (57)."}, "notes": ["The constants are the independent ones, in Voigt's notation, with x along a and y in the plane of a and b.", "The first three moduli are a polycrystal's, as Hill's means of Reuss's and Voigt's bounds, and they give the sound speeds and the Debye temperature. The hydrostatic bulk modulus is a single crystal's, in the limit of zero pressure. The minimum conductivity is Cahill's estimate of what vibrations alone would carry in the same solid fully disordered, at high temperature, and isn't the crystal's.", "An elastically stable crystal can still have unstable vibrations.", "The values leave out spin–orbit coupling.", "The remaining notes are on the crystal's structure and ground state.", "The gap of a halide in r²SCAN is typically 25 to 35% too narrow, by our tests."], "values": {"bulk_modulus_GPa": 67.6, "shear_modulus_GPa": 33.5, "young_modulus_GPa": 86.3, "poisson_ratio": 0.29, "elastically_stable": true, "elastic_constants_GPa": {"C11": 166, "C12": 64.6, "C13": 30.8, "C33": 79.3, "C44": 20.0, "C14": -0.1}, "density_g_per_cm3": 5.96, "hydrostatic_bulk_modulus_GPa": 61.6, "bulk_modulus_bounds_GPa": [61.6, 73.7], "shear_modulus_bounds_GPa": [30.0, 37.1], "universal_anisotropy_index": 1.4, "bulk_over_shear_modulus": 2.02, "young_moduli_along_x_y_z_GPa": [136, 136, 71.1], "linear_compressibilities_along_x_y_z_per_TPa": [2.96, 2.96, 10.3], "longitudinal_sound_speed_km_per_s": 4.34, "transverse_sound_speed_km_per_s": 2.37, "mean_sound_speed_km_per_s": 2.65, "debye_temperature_K": 324, "minimum_lattice_thermal_conductivity_W_per_m_K": 0.86}, "structure": {"cell": {"a": 7.742, "c": 29.855}, "sites": [["Tl", "3a", 0, 0, 0], ["Tl", "3b", 0, 0, 0.5], ["Tl", "6c", 0, 0, 0.1387], ["Zr", "18h", 0.1511, 0.8489, 0.2729], ["O", "6c", 0, 0, 0.2878], ["F", "18f", 0.3517, 0, 0], ["F", "18h", 0.1118, 0.8882, 0.5947], ["F", "18h", 0.1435, 0.8565, 0.2062], ["F", "18h", 0.1645, 0.8355, 0.9254]], "relaxed_in": "r²SCAN", "starting_structure": "a measured one from the Crystallography Open Database"}, "ground_state": {"method": "r²SCAN", "program": "dft", "energy_above_hull_meV_per_atom": 0, "magnetic_order": "none"}, "run_times": {"this_property": ["r²SCAN relaxation in a fixed cell for the elastic constants, 5 runs (36 atoms, 49 k-points): from 9 s (1 step) to 31 s (6 steps) on 16 vCPUs (AMD EPYC), summing to 2.1 min."]}}